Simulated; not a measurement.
{"formula": "BaLaFeO4", "space_group": "Pnma", "property": "Bader charges", "method": {"name": "r²SCAN+U (U = 2.5 eV on Fe), with Bader's analysis of the density", "program": "our DFT code", "known_error": "In our tests on over 100 crystals, our DFT code's and VASP's mean charges of an element differed by 0.01 e in the median, and by about 0.3 e at most, in perchlorates, where our DFT code's match a calculation with all the electrons."}, "notes": ["A Bader charge is not an oxidation state: in a salt it's usually smaller, and in an alloy it also counts how the atoms share the space.", "Our own script averages the atoms' charges, and gives any maximum of the density on a bond between two like atoms of a non-metal or metalloid to those atoms.", "The remaining notes are on the crystal's structure and ground state.", "In our tests on oxides, the gap in r²SCAN with a U missed measured ones by 0.5 eV on average, and was about as often too wide as too narrow.", "r²SCAN+U can choose the wrong magnetic order, or give one to a crystal that really has none."], "values": {"mean_charges_e": {"Ba": 1.56, "La": 2.12, "Fe": 1.76, "O": -1.36}, "mean_basin_volumes_Å3": {"Ba": 23.1, "La": 17.4, "Fe": 9.0, "O": 13.9}}, "structure": {"cell": {"a": 7.045, "b": 5.817, "c": 10.254}, "sites": [["Ba", "4c", 0.1713, 0.25, 0.4216], ["La", "4c", 0.002, 0.25, 0.7927], ["Fe", "4c", 0.1875, 0.25, 0.0744], ["O", "4a", 0, 0, 0], ["O", "4c", 0.3514, 0.25, 0.9303], ["O", "8d", 0.2235, 0.5135, 0.6929]], "relaxed_in": "r²SCAN+U (U = 2.5 eV on Fe)", "starting_structure": "a guess, made by putting other elements into another crystal's structure, and relaxing or resizing it with learned potentials"}, "ground_state": {"method": "r²SCAN+U", "program": "our DFT code", "energy_above_hull_meV_per_atom": 2, "magnetic_order": "antiferromagnetic"}, "notes_on_the_results": {"notes": ["The remaining notes are on the crystal's structure and ground state.", "The crystal's relaxation began in space group P2_12_12_1 with 28 atoms in the primitive cell, and ended within 0.03 Å of the higher symmetry of space group Pnma."]}, "run_times": {"this_property": ["Our DFT code, r²SCAN+U single point with Bader charges (28 atoms, 96 k-points, spin-polarised): 96 s on 16 vCPUs (AMD EPYC)."]}}